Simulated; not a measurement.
{"formula": "Cu2SiSe3", "space_group": "Cc", "property": "quasiparticle band gap", "method": {"name": "G₀W₀ from r²SCAN with the DFT code's correction for the incomplete basis, without phonons or spin–orbit coupling, but for the values that name the coupling", "program": "The DFT code, with the basis correction from", "known_error": "In our tests on 40 compounds of Cu, G₀W₀ from r²SCAN with the basis correction and the self-energy's diagonal alone missed 26 measured band gaps by 0.3 eV on average (by 14% in the median) and by 0.8 at worst, and was too wide in 6 and too narrow in 20. It lay from 0.19 eV below to 0.78 eV above the 14 measured optical gaps, which excitons can lower, and differed from them by 7% in the median. Spin–orbit coupling was included in those tests."}, "notes": ["For the gap with spin–orbit coupling, each band edge is moved as the coupling moves it in r²SCAN."], "values": {"band_gap_eV": 1.36, "gap_type": "direct", "valence_top_at": "Γ", "conduction_bottom_at": "Γ", "least_direct_gap_eV": 1.36, "numerical_error_eV": 0.25, "quasiparticle_weight_at_valence_top": 0.71, "quasiparticle_weight_at_conduction_bottom": 0.77, "gap_between_the_same_states_in_r²SCAN_eV": 0.68, "gap_between_the_same_states_with_bare_exchange_eV": 8.6, "band_gap_with_spin_orbit_eV": 1.34, "least_direct_gap_with_spin_orbit_eV": 1.34}, "structure": {"cell": {"a": 6.676, "b": 11.727, "c": 6.681, "beta": 108.48}, "sites": [["Cu", "4a", 0, 0.0867, 0], ["Cu", "4a", 0.0088, 0.2548, 0.5013], ["Si", "4a", 0.0262, 0.4151, 0.0227], ["Se", "4a", 0.3828, 0.4152, 0.1217], ["Se", "4a", 0.3876, 0.0786, 0.143], ["Se", "4a", 0.3875, 0.2418, 0.6251]], "relaxed_in": "r²SCAN", "starting_structure": "a calculated one from the Materials Project"}, "ground_state": {"method": "r²SCAN", "program": "dft", "energy_above_hull_meV_per_atom": 19, "band_gap_eV": 0.68, "magnetic_order": "none"}, "notes_on_the_results": {"notes": ["On 64 k-points, with the screening and the empty bands cut off at 100 eV, G₀W₀'s gap is an unconverged 1.01 eV between the final edge states. Extrapolating the mesh, from 27 and 64 points, changes that by +0.04 eV. The DFT code's own correction for the incomplete basis, taken from two further runs on that finer mesh, one without it and one with it and with the program's own choice of bands and screening cutoff, changes it by +0.32 eV. The numerical error is about ±0.25 eV, mostly from the basis. The basis's share of that error isn't measured for this crystal, but is taken as 40% of the correction, and at least 0.25 eV.", "The compact d levels of Cu converge very slowly with the basis in GW, so where they form a band edge, the gap rests on the DFT code's correction for that basis, and may be off by a few tenths of an eV.", "As is usual, this G₀W₀ takes only the self-energy's diagonal, and linearises the quasiparticle equation. The weights Z are from the runs without the basis correction.", "The DFT code gives the quasiparticle levels and their correction for the basis, and our own scripts extrapolate them in k-points and interpolate them onto a denser mesh of k-points."]}, "run_times": {"this_property": ["G₀W₀@r²SCAN quasiparticle energies with their ground state (12 atoms, 12 k-points, 653 bands, 100 eV screening cutoff): 50 s on 4 vCPUs (AMD EPYC).", "G₀W₀@r²SCAN quasiparticle energies with their ground state (12 atoms, 3×3×3 k-mesh, 653 bands, 100 eV screening cutoff): 53 s on 16 vCPUs (AMD EPYC).", "G₀W₀@r²SCAN quasiparticle energies with their ground state (12 atoms, 4×4×4 k-mesh, 653 bands, 100 eV screening cutoff): 3.4 min on 60 vCPUs (Intel Xeon).", "r²SCAN single point with band energies, 2 runs (12 atoms, 96 k-points): 30 s (bands at 11 k-points) and 31 s (bands at 1 k-point) on 4 vCPUs (AMD EPYC).", "G₀W₀@r²SCAN quasiparticle energies without the basis correction, with their ground state (12 atoms, 4×4×4 k-mesh, 653 bands, 100 eV screening cutoff): 16 min on 4 vCPUs (Intel Xeon).", "G₀W₀@r²SCAN quasiparticle energies with the basis correction, with their ground state (12 atoms, 4×4×4 k-mesh, 428 bands, 100 eV screening cutoff): 17 min on 4 vCPUs (Intel Xeon).", "r²SCAN+SOC single point with band energies (12 atoms, 4×4×4 k-mesh, with a search for the band edges over many further k-points): 39 s on 16 vCPUs (AMD EPYC).", "Together these used 6.2 vCPU-hours."]}}